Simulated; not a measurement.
{"formula": "K2NdTbSe4", "space_group": "P2/m", "property": "band gap", "method": {"name": "HSE06, without phonons or spin–orbit coupling", "program": "our DFT code", "known_error": "In our tests on six semiconductors with 4f electrons in the core, HSE06's gap was narrower than the measured one, mostly an edge of absorption, by 0.35 eV on average and by up to 0.6."}, "notes": ["Real 4f levels can lie within the gap, and absorb light below it.", "Coordinates of k are in the reciprocal axes of the conventional cell.", "The remaining notes are on the crystal's structure and ground state.", "Nd and Tb are calculated as trivalent, with their 4f electrons held in the core, so those moments and levels are left out. Their PAW files are pslibrary's, regenerated with an added f projector that was set by agreement with VASP."], "structure": {"cell": {"a": 7.362, "b": 4.248, "c": 7.953, "beta": 107.97}, "sites": [["K", "1a", 0, 0, 0], ["K", "1e", 0.5, 0.5, 0], ["Nd", "1f", 0, 0.5, 0.5], ["Tb", "1g", 0.5, 0, 0.5], ["Se", "2m", 0.2444, 0, 0.713], ["Se", "2n", 0.2697, 0.5, 0.2902]], "relaxed_in": "r²SCAN+rVV10", "starting_structure": "a calculated one from the Alexandria database"}, "values": {"band_gap_eV": 2.63, "gap_type": "direct", "valence_top_at": "Γ", "conduction_bottom_at": "Γ", "least_direct_gap_eV": 2.63}, "ground_state": {"method": "r²SCAN+rVV10", "program": "our DFT code", "energy_above_hull_meV_per_atom": 3, "band_gap_eV": 2.16, "magnetic_order_without_4f_moments": "none"}, "notes_on_the_results": {"notes": ["The conduction bands are as low at the zone-boundary point k = (0.5, 0.5, −0.5), to within 0.01 eV."]}, "run_times": {"this_property": ["Our DFT code, HSE06 single point with band energies (8 atoms, 48 k-points, bands at 5 k-points): 2.2 min on 16 vCPUs (Intel Xeon)."]}}